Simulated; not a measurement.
{"formula": "In2O3", "space_group": "R3m", "property": "refractive index and optical absorption", "method": {"name": "r²SCAN by independent particles, moved to HSE06's gap, without excitons, local fields, phonons or spin–orbit coupling", "program": "dft", "known_error": "In our tests on 54 crystals with direct gaps over 1.2 eV, it missed the refractive index measured below the gap by 3% on average, while Abbe numbers were about a quarter too high, and absorption near the edge was often only half the measured."}, "notes": ["The onsets share the error of HSE06's gap. In our tests on 31 oxides and halides of Zn, Cd, Ga, In, Ge, Sn or Sb, HSE06's gap was nearly always narrower than the measured one, by 0.55 eV on average.", "The remaining notes are on the crystal's structure and ground state.", "The gap of an oxide of Zn, Cd, In or tetravalent Sn in r²SCAN is often half the real one."], "caution": "The crystal's structure or ground state is in some doubt; see the notes after the results.", "structure": {"cell": {"a": 3.507, "c": 18.909}, "sites": [["In", "3a", 0, 0, 0], ["In", "3a", 0, 0, 0.4977], ["O", "3a", 0, 0, 0.1161], ["O", "3a", 0, 0, 0.3415], ["O", "3a", 0, 0, 0.8868]], "relaxed_in": "r²SCAN", "starting_structure": "a calculated one from the Open Quantum Materials Database"}, "values": {"refractive_index_at_long_wavelengths": 2.04, "electronic_permittivity": 4.15, "refractive_index_at_589_nm": 2.14, "birefringence_at_long_wavelengths": 0.042, "birefringence_at_589_nm": 0.002, "abbe_number": null, "onset_of_direct_absorption_at_1_per_μm_eV": 2.53, "onset_above_band_gap_eV": 0.5, "onset_of_direct_absorption_at_10_per_μm_eV": 3.33, "direct_absorption_at_589_nm_per_μm": 0, "efficiency_of_an_ideal_solar_cell_0.5_μm_thick_by_direct_absorption_percent": 8.9}, "measured": ["Measured on In2O3 (Ia-3): electronic permittivity 4.5.", "Measured on In2O3 (Ia-3): electronic permittivity 4.08 (single crystal).", "Measured on In2O3 (bixbyite, Ia-3): electronic permittivity 4.6.", "Measured on In2O3 (Ia-3): refractive index 1.95 (at 1250 nm).", "Measured on In2O3 (cubic, Tl2O3 type, Ia-3): refractive index 2.08 (at 589.3 nm)."], "ground_state": {"method": "r²SCAN", "program": "dft", "energy_above_hull_meV_per_atom": 109, "magnetic_order": "none"}, "notes_on_the_results": {"notes": ["Every transition is moved up by 0.96 eV, which makes the least direct gap 2.48 eV, as in HSE06. The band gap in HSE06 is 2.03 eV, and without phonons nothing is absorbed between the two.", "The transition across r²SCAN's least direct gap, at Γ, is allowed: its Kane energy 2|p|²/m is 2.63 eV, as a mean over polarisations (0.00 across c and 7.9 along c).", "Some polarisation reaches 1 per μm at 2.48 eV, and at 2.83 eV all of them do, a spread of 0.35 eV. By axis, it is first reached at 2.83 eV across c and 2.48 eV along c.", "The mean index rises by 0.1441 from 656 to 486 nm, for an Abbe number of 7.9, which doesn't count, since the crystal absorbs at or near those wavelengths.", "Sunlight (AM1.5G) offers 14.0 mA/cm² above the band gap of 2.03 eV, of which a film 500 nm thick on a mirror, with no reflection at its front, absorbs 5.7 by direct transitions. With only the radiative loss of a perfect absorber with that gap, a film's efficiency would be 8.9%. With so indirect a gap a real film also absorbs with a phonon's help, as silicon does, and could be far more efficient.", "The remaining notes are on the crystal's structure and ground state.", "The crystal lies 109 meV per atom above another structure of this formula, a measured one (COD 2310009) in space group Ia-3."]}, "run_times": {"this_property": ["HSE06 single point with band energies (5 atoms, 256 k-points, bands at 1 k-point): 7 s on 16 vCPUs (AMD EPYC).", "r²SCAN single point with independent-particle optics (5 atoms, 256 k-points, 38 bands, k·p interpolation between the k-points): 22 s on 4 vCPUs (Intel Xeon).", "r²SCAN single point with independent-particle optics (5 atoms, 256 k-points, 1 k-point for the optics, 8 empty bands): 10 s on 4 vCPUs (Intel Xeon).", "Together these used 4.0 vCPU-minutes."]}}